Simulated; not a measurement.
{"formula": "Bi2FeAl3O9", "space_group": "Pbam", "property": "random alloy", "of": {"alloy": "Bi2(Fe1-xAlx)4O9", "x": 0.75}, "method": {"name": "r²SCAN+U (U = 2.5 eV on Fe) on a special quasirandom cell of 60 atoms, at 0 K and without the entropy of mixing; the gap is HSE06's without spin–orbit coupling, from that cell's highest filled level to its lowest empty one", "program": "The DFT code, and icet 4.0 for the arrangement", "known_error": "In our tests on 44 magnetic insulators of 3d metals, HSE06 missed the measured gap, mostly an edge of absorption, by 0.7 eV on average, and was usually too wide."}, "notes": ["The gap is that of one small arrangement, whose outermost levels may lie on a few atoms, so it can differ in a larger cell.", "r²SCAN+U can choose the wrong magnetic order for an end member, or give one to a crystal that really has none.", "Spin–orbit coupling is left out, which may narrow the gap.", "The cell holds only 4 Fe atoms, so it is a rough stand-in for a random alloy.", "The distances are means over each shared site's 4 or 6 nearest atoms.", "Fe is spread evenly over 2 kinds of site, though real atoms may prefer one.", "The formation energy is relative to rhombohedral Bi, fcc Al, Fe's fitted energy and O₂'s fitted energy."], "values": {"band_gap_eV": 3.95, "mixing_energy_meV_per_atom": 9.3, "interaction_parameter_eV_per_shared_site": 0.186, "formation_energy_eV_per_atom": -2.451, "net_spin_moment_μB_per_atom": 0.0, "mean_sizes_of_spin_moments_in_atomic_spheres_μB": {"Fe": 3.85}, "density_g_per_cm3": 6.26, "volume_Å3_per_atom": 12.36, "volume_above_vegards_law_percent": 0.0, "mean_nearest_neighbour_distances_Å": {"Fe–O": 1.96, "Al–O": 1.86}}, "structure": {"cell": {"a": 7.813, "b": 8.205, "c": 5.787}, "sites": [["Bi", "4g", 0.1725, 0.3316, 0], [{"Fe": 0.25, "Al": 0.75}, "4e", 0, 0, 0.2603], [{"Fe": 0.25, "Al": 0.75}, "4h", 0.1487, 0.6621, 0.5], ["O", "2d", 0, 0.5, 0.5], ["O", "4g", 0.144, 0.0688, 0], ["O", "4h", 0.1362, 0.0886, 0.5], ["O", "8i", 0.1285, 0.7938, 0.2488]], "relaxed_in": "r²SCAN+U", "starting_structure": "one between the relaxed Bi2Fe4O9 and Bi2Al4O9, both begun in the structure of Bi2Fe4O9, which is a measured one from the Crystallography Open Database"}, "ground_state": {"method": "r²SCAN+U", "program": "dft", "energy_above_hull_meV_per_atom": 9}, "notes_on_the_results": {"notes": ["The cell's spins were started in the antiferromagnetic order that was found for Bi2Fe4O9. No other start was tried, so a lower state may exist, and a real alloy's spins may be disordered. The mixing energy is taken from each end member's own lowest state, which for Bi2Al4O9 has no moments.", "The structure is the supercell's average, in Bi2Fe4O9's symmetry, and the atoms lie up to 0.19 Å from its sites. A learned potential took the relaxation's first steps, and DFT finished it."]}, "run_times": {"this_property": ["The learned potential PET-OMat, first guess at the structure, which DFT may not use (30 atoms): 10 s on 4 vCPUs (AMD EPYC).", "r²SCAN+U single point, 11 runs (30 atoms): from 11 s (24 k-points, light settings) to 37 s (24 k-points, spin-polarised) on 4 vCPUs (AMD EPYC), summing to 4.1 min.", "r²SCAN+U single point, 43 runs (spin-polarised): from 5 s (30 atoms, 36 k-points, light settings) to 72 s (60 atoms, 54 k-points) on 16 vCPUs, summing to 9.6 min.", "r²SCAN+U relaxation, 5 runs (spin-polarised): from 14 s (30 atoms, 16 k-points, 6 steps) to 1.8 min (60 atoms, 16 k-points, 7 steps) on 16 vCPUs, summing to 4.0 min.", "r²SCAN+U single point with band energies, 2 runs (60 atoms, 54 k-points, spin-polarised): 1.7 min (bands at 26 k-points) and 5.0 min (bands at 40 k-points) on 16 vCPUs.", "r²SCAN+U single point with band energies (60 atoms, 8 k-points, bands at 10 k-points, spin-polarised): 4 s on one H100 GPU.", "r²SCAN+U+SOC single point with band energies (60 atoms, 8 k-points, bands at 10 k-points): 12 min on 32 vCPUs (AMD EPYC).", "The learned potential PET-MAD, first guess at the structure, which DFT may not use (30 atoms): 8 s on 4 vCPUs (AMD EPYC).", "r²SCAN single point (30 atoms, 24 k-points, spin-polarised): 23 s on 4 vCPUs (AMD EPYC).", "r²SCAN single point (30 atoms, 120 k-points): 10 s on 16 vCPUs (AMD EPYC).", "r²SCAN relaxation (30 atoms, 24 k-points, 5 steps): 11 s on 16 vCPUs (AMD EPYC).", "r²SCAN single point with band energies, 3 runs (30 atoms, 120 k-points): from 12 s (bands at 13 k-points) to 17 s (bands at 55 k-points) on 16 vCPUs (AMD EPYC), summing to 42 s.", "The learned potential PET-OMat, relaxations of the shaken end members, with the choice of their supercell (60 atoms): 77 s on 4 vCPUs (AMD EPYC).", "icet and the learned potential PET-OMat, search for a special quasirandom structure, and its relaxation to start DFT from (60 atoms): 72 s on 4 vCPUs (AMD EPYC).", "r²SCAN+U relaxation (60 atoms, 18 k-points, spin-polarised, 5 steps): 80 s on 16 vCPUs (AMD EPYC).", "r²SCAN+U single point (60 atoms, 60 k-points, spin-polarised): 2.1 min on 16 vCPUs (AMD EPYC).", "r²SCAN+U single point with band energies, 2 runs (60 atoms, 60 k-points, spin-polarised): 3.5 min (bands at 69 k-points) and 3.5 min (bands at 60 k-points) on 16 vCPUs (AMD EPYC).", "HSE06 single point with band energies (60 atoms, 12 k-points, bands at 3 k-points, spin-polarised): 2.5 min on 32 vCPUs (AMD EPYC).", "Together these used 17 vCPU-hours and 4 s of an H100.", "Of these, the runs added for a random alloy's supercell (methods run: a learned potential, r²SCAN+U, r²SCAN, HSE06) used 10 vCPU-hours.", "A calculation may also rest on runs that weren't added for it.", "Its runs, timed or not, include those on its pure end members."]}}